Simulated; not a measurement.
{"formula": "AgSc(SO4)2", "space_group": "C2/m", "property": "band gap under pressure", "method": {"name": "r²SCAN, from cells of slightly less and more volume with the shape and atoms relaxed, at 0 K", "program": "dft", "known_error": "In our tests of r²SCAN on nine mostly stiff crystals without moments, the gap's dE/d ln V was on average 1.0 eV from the measured one and its dE/dP 7 meV per GPa, though a soft crystal's error per GPa can be many times that."}, "notes": ["The remaining notes are on the crystal's structure and ground state.", "r²SCAN puts Cu's and Ag's filled d levels too high, so such a compound's gap is typically 0.8 to 1.5 eV too narrow, and can close."], "caution": "Some of these results are doubtful; see the notes after them.", "structure": {"cell": {"a": 8.398, "b": 5.345, "c": 7.347, "beta": 92.75}, "sites": [["Ag", "2a", 0, 0, 0], ["Sc", "2c", 0, 0, 0.5], ["S", "4i", 0.3458, 0, 0.2738], ["O", "4i", 0.2309, 0, 0.4206], ["O", "4i", 0.2692, 0, 0.0933], ["O", "8j", 0.0507, 0.2745, 0.7004]], "relaxed_in": "r²SCAN", "starting_structure": "a calculated one from the Alexandria database"}, "values": {"gap_slope_with_pressure_meV_per_GPa": null, "gap_slope_with_log_volume_eV": null, "least_direct_gap_slope_with_log_volume_eV": null, "hydrostatic_bulk_modulus_GPa": 21.2}, "ground_state": {"method": "r²SCAN", "program": "dft", "energy_above_hull_meV_per_atom": 15, "band_gap_eV": 3.62, "magnetic_order": "none"}, "notes_on_the_results": {"notes": ["With 2% less and more volume (steps of 0.02 in ln V), and the shape and atoms relaxed, the pressure changes by +0.47 and −0.37 GPa, which is a bulk modulus of 21.2 GPa. Each 1% of volume changes a by 0.34%, b by 0.03% and c by 0.68%, and the angles too.", "The r²SCAN gap changes by −30 meV when squeezed and by +47 meV when stretched. Those make no single slope. The squeezed side alone gives a dE/d ln V of 1.49 eV and the stretched side 2.37, and neither counts as a result.", "The least direct gap changes by −29 meV when squeezed and by +47 meV when stretched. Those make no single slope. The squeezed side alone gives a dE/d ln V of 1.45 eV and the stretched side 2.37, and neither counts as a result."]}, "run_times": {"this_property": ["r²SCAN relaxation in a fixed cell, 9 runs (12 atoms, 240 k-points): from 10 s (1 step) to 32 s (6 steps) on 16 vCPUs (AMD EPYC), summing to 2.8 min.", "r²SCAN single point with band energies, 3 runs (12 atoms, bands at 53 k-points): from 13 s to 18 s (both of those: 63 k-points) on 4 vCPUs (AMD EPYC), summing to 49 s.", "Together these used 48 vCPU-minutes."]}}